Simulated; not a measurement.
{"formula": "KAg2AlF6", "space_group": "R-3", "property": "spin–orbit splittings at the band edges", "method": {"name": "r²SCAN with spin–orbit coupling", "program": "dft", "known_error": "In our tests on 11 semiconductors with no atom heavier than tellurium, r²SCAN's split-off energies were typically 5% under the measured ones (in Carrier and Wei, arXiv:cond-mat/0403409), while its gaps are usually too narrow, and its spin splittings have had only one test against measurement (Sakano et al., arXiv:1205.3005)."}, "notes": ["The bands, and so the gap, were made self-consistent with spin–orbit coupling, with no atom moved.", "The crystal has an inversion, which with time reversal keeps every level twofold, so no band's spins are split.", "The remaining notes are on the crystal's structure and ground state.", "r²SCAN puts Cu's and Ag's filled d levels too high, so such a compound's gap is typically 1 to 2 eV too narrow, and can close."], "values": {"r²SCAN_gap_without_the_coupling_eV": 3.02, "r²SCAN_gap_with_the_coupling_eV": 2.87, "valence_top_at": "Γ", "conduction_bottom_at": "Γ", "valence_spin_splitting_meV": 0, "valence_spin_splitting_coefficient_α_eV_Å": 0, "conduction_spin_splitting_meV": 0, "conduction_spin_splitting_coefficient_α_eV_Å": 0}, "structure": {"cell": {"a": 5.965, "c": 13.937}, "sites": [["K", "3a", 0, 0, 0], ["Ag", "6c", 0, 0, 0.2626], ["Al", "3b", 0, 0, 0.5], ["F", "18f", 0.0112, 0.2535, 0.5753]], "relaxed_in": "r²SCAN", "starting_structure": "a calculated one from the Alexandria database"}, "ground_state": {"method": "r²SCAN", "program": "dft", "energy_above_hull_meV_per_atom": 25, "magnetic_order": "none"}, "notes_on_the_results": {"notes": ["Without the coupling, neither edge is a threefold level that lies clear of the other bands, so no split-off energy is given."]}, "run_times": {"this_property": ["r²SCAN+SOC single point with band energies (10 atoms, 4×4×4 k-mesh, with a search for the band edges over many further k-points): 6 s on 16 vCPUs (Intel Xeon)."]}}